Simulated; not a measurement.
{"formula": "MgTi2O5", "space_group": "Cmcm", "property": "a first look at the mean thermal expansion and, from orthorhombic up, each axis's", "method": {"name": "quasi-harmonic phonons in a learned potential, starting from the crystal as relaxed in r²SCAN", "program": "the learned potential PET-MAD", "settings": {"potential": "PET-MAD"}, "run_in": "PET-MAD", "by_quantity": ["bulk modulus: PET-MAD, Reuss's bound at 300 K, on a structure that the potential relaxed and DFT didn't", "Grüneisen parameter: PET-MAD, quasi-harmonic to first order, on a structure that the potential relaxed and DFT didn't, at 300 K", "heat capacity: PET-MAD, quasi-harmonic to first order, at constant pressure, on a structure that the potential relaxed and DFT didn't, at 300 K", "linear thermal expansion: PET-MAD, quasi-harmonic to first order, on a structure that the potential relaxed and DFT didn't, at 300 K; a mean over directions", "mean linear thermal expansion: PET-MAD, quasi-harmonic to first order, on a structure that the potential relaxed and DFT didn't; a mean over directions"], "in_general": "The potential, not DFT, relaxes the crystal, whose phonons are calculated with it pulled and pushed. Grüneisen's relation gives the expansion, at the volume of 0 K. A potential's phonons can change erratically with strain. Which axis expands most is often wrong. The potential gives the forces and stresses. Our own scripts relax the crystal and take its compliance and force constants by finite differences, phonopy interpolates those, and the scripts sum over the modes.", "caveats": ["This first-order formula was chosen here over the full quasi-harmonic one because it matched measured expansions better, and this crystal may have been among those compared.", "Real samples have Mg and Ti partly exchanged. This is the fully ordered structure."]}, "caution": "Some of these results are doubtful; see the notes after them.", "structure": {"cell": {"a": 3.728, "b": 9.724, "c": 10.015}, "sites": [["Mg", "4c", 0, 0.196, 0.25], ["Ti", "8f", 0, 0.1328, 0.5672], ["O", "4c", 0, 0.7833, 0.25], ["O", "8f", 0, 0.0465, 0.113], ["O", "8f", 0, 0.3137, 0.0623]], "relaxed_in": "r²SCAN", "starting_structure": "a calculated one from the Materials Project"}, "values": {"mean_linear_thermal_expansion_at_300_K_by_a_learned_potential_in_10⁻⁶/K": 8.1, "mean_linear_thermal_expansion_from_300_to_1000_K_by_a_learned_potential_in_10⁻⁶/K": 9.7, "mean_Grüneisen_parameter_at_300_K_by_a_learned_potential": 1.4, "thermal_pressure_coefficient_at_300_K_by_a_learned_potential_in_MPa/K": 3.82, "Reuss_bulk_modulus_at_300_K_by_a_learned_potential_in_GPa": "155.6 (and 161.9 at 0 K without vibrations)", "heat_capacity_at_constant_pressure_at_300_K_by_a_learned_potential_in_J/(K·mol_of_atoms)": 19.0, "thermal_expansion_along_a_at_300_K_by_a_learned_potential_in_10⁻⁶/K": 7.1, "thermal_expansion_along_b_at_300_K_by_a_learned_potential_in_10⁻⁶/K": 6.2, "thermal_expansion_along_c_at_300_K_by_a_learned_potential_in_10⁻⁶/K": 10.9}, "notes_on_the_results": {"notes": ["Thermal expansion, quasi-harmonic to first order, in the learned potential PET-MAD, which learned r²SCAN. The potential itself relaxed the crystal, to 11.38 Å³ per atom, and every value here is for that structure, which DFT didn't relax. The phonons are on a dense mesh, with the crystal pulled and pushed a little. The axes are those of its cell in Cmcm, with a = 3.73, b = 9.73 and c = 10.04 Å. The values along them are very unsure: the length of our pulls alone can part two equivalent directions by 10 × 10⁻⁶/K, as it did when hcp Zr was treated as orthorhombic. It leaves out electrons, spins, defects, melting and other changes of phase, and any anharmonicity beyond the modes' shift with strain.", "At 300 K the mean linear coefficient is 8.1 × 10⁻⁶/K: 7.1 along a, 6.2 along b and 10.9 along c. The mean coefficient is 2.7 at 100 K, 6.2 at 200 K, 9.0 at 400 K, 9.5 at 500 K, 10.1 at 700 K, 10.3 at 1000 K and 10.5 at 1300 K, and averages 9.7 from 300 to 1000 K. The modes and the stiffness are kept as at 0 K, so a real crystal's coefficient usually rises further when hot.", "At 300 K the coefficient is the mean Grüneisen parameter, 1.40, times the heat capacity, 2.72 J/(K cm³), over three times the bulk modulus, 157.5 GPa by Reuss's bound, all at the volume that zero-point motion gives at 0 K. The first two multiply to the thermal pressure coefficient, by which the pressure rises at fixed volume: 3.82 MPa/K.", "The lowest third of the modes, at 188 cm⁻¹ on average and with 48% of their kinetic energy on O, have a Grüneisen parameter of 1.34, and add 3.2 × 10⁻⁶/K to the mean coefficient. For the middle third (355 cm⁻¹, 58% on O) those are 1.50 and 3.0, and for the highest (588 cm⁻¹, 82% on O) 1.37 and 1.9.", "If the cell were held, the thermal pressure would grow by 4.01 along a, 3.58 along b and 3.89 along c, in MPa/K. The compliances that turn that into strain, at the volume of 0 K, are S₁₁ = 4.91, S₂₂ = 5.29, S₃₃ = 5.05, S₁₂ = −2.16, S₁₃ = −1.24 and S₂₃ = −1.04 per TPa.", "Zero-point motion changes the static crystal's volume by +0.85%, and warming to 300 K by a further +0.39%. That takes the bulk modulus from the static crystal's 161.9 GPa to 155.6. The heat capacity at 300 K is 18.8 J/(K·mol of atoms) at constant volume, and 19.0 at constant pressure."], "on_the_method": {"caveats": ["The phonons are on a dense mesh, with the crystal pulled and pushed a little. The axes are those of its cell in Cmcm, with a = 3.73, b = 9.73 and c = 10.04 Å. The values along them are very unsure: the length of our pulls alone can part two equivalent directions by 10 × 10⁻⁶/K, as it did when hcp Zr was treated as orthorhombic. It leaves out electrons, spins, defects, melting and other changes of phase, and any anharmonicity beyond the modes' shift with strain."]}}, "run_times": {"this_calculation": ["The learned potential PET-MAD, relaxation (16 atoms): 15 s on 4 vCPUs (Intel Xeon).", "The learned potential PET-MAD, relaxation, and quasi-harmonic phonons in supercells (16-atom unit cell): 4.0 min on 4 vCPUs (Intel Xeon).", "Together these used 17 vCPU-minutes."]}}